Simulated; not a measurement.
{"formula": "Mg3(BO3)F3", "space_group": "P6_3/m", "property": "point defect", "of": {"defect": "Cl on O's site"}, "method": {"name": "DD-RSH-CAM supercell at one k-point, with the atoms held where r²SCAN left them after a search in PBEsol, and corrected for its size", "program": "VASP 6.6.1, with our DFT code for the band gap and the permittivities, and pydefect 0.10.1 for the correction", "known_error": "Seventeen donors' levels were 0.19 eV from measured ones on average, but the six deeper than 0.1 eV were 0.4 off and the worst 1.7."}, "notes": ["Charges from +1 to −1 were calculated, in a supercell of 120 atoms whose images lie 10.8 Å apart. There, at one mean-value k-point, away from Γ, VASP relaxed ten defect structures with PBEsol, and then, with r²SCAN, the best at each charge that the defect held. A relaxation stops, often at its first step in the second functional, once it is predicted to gain under 4 meV more in the first or 8 meV in the second, and that gain is counted. One that runs out of steps may have up to 50 meV left. The size correction (after Kumagai and Oba) uses a static permittivity of 5.3 to 5.6 by axis.", "Only the nearest neighbours are listed, so longer bonds may be left out.", "In our tests on nine oxides of Zn, Cd or main-group metals, DD-RSH-CAM's gap was always wider than the measured one, by 0.7 eV on average. So this gap may be too wide, and levels may lie nearer one edge or both than is given.", "The remaining notes are on the crystal's structure and ground state.", "The gap in r²SCAN is typically 20 to 30% too narrow, by our tests."], "values": {"host_band_gap_eV": 10.73, "stable_charges": [1, -1], "transition_levels": [{"charges": "+1/-1", "above_valence_band_eV": 7.64, "below_conduction_band_eV": 3.08}]}, "structure": {"cell": {"a": 8.806, "c": 3.088}, "sites": [["Mg", "6h", 0.367, 0.0299, 0.25], ["B", "2c", "1/3", "2/3", 0.25], ["O", "6h", 0.1545, 0.6042, 0.25], ["F", "6h", 0.3, 0.2101, 0.25]], "relaxed_in": "r²SCAN", "starting_structure": "a calculated one from the Materials Project"}, "ground_state": {"method": "r²SCAN", "program": "our DFT code", "energy_above_hull_meV_per_atom": 0, "magnetic_order": "none"}, "notes_on_the_results": {"notes": ["VASP then ran DD-RSH-CAM on three of the defect's structures and on the perfect cell, with the atoms held. Those are the states that were stable in r²SCAN or might become so, and the hybrid hasn't tested any other charge. The valence-band top is the perfect cell's highest level, moved by r²SCAN's step from its k-point to the true top, and the gap of 10.7 eV is DD-RSH-CAM's by our DFT code. DD-RSH-CAM's share of exact exchange falls from 100% at short range to 44% at long range, which is the inverse of the crystal's electronic permittivity, and is half way between at 0.3 Å.", "As the Fermi level rises through the gap, the defect's charge goes from +1 to −1. (+1/−1) lies 7.64 eV above the valence-band top and 3.08 eV below the conduction-band bottom. It takes more than one electron at once (negative U), and there the charge 0 lies 0.26 eV higher.", "Counting from the valence-band top, the study from r²SCAN's energies, in HSE06's gap of 7.6 eV, has (+1/−1) at 5.45 eV. That puts (+1/−1) 2.13 eV below HSE06's conduction-band bottom.", "At a charge of +1, it has 1 B at 1.84 Å and 3 Mg at 2.36 to 2.39 Å, where O had 1 B at 1.38 Å and 3 Mg at 2.10 Å. At a charge of −1, it has 1 B at 2.10 Å and 3 Mg at 2.29 to 2.37 Å, where O had 1 B at 1.38 Å and 3 Mg at 2.10 Å, and one B atom has moved 0.9 Å away from the defect's site."]}, "run_times": {"this_property": ["Our DFT code, r²SCAN DFPT permittivity and Born charges with their ground state (20 atoms, 72 k-points, further k-points of its own for the field's response): 13 s on 16 vCPUs (AMD EPYC).", "Our DFT code, RPA@r²SCAN dielectric matrix at one q-point with its ground state (20 atoms, 3 k-points, 865 empty bands, 150 eV screening cutoff): 15 s on 16 vCPUs (Intel Xeon).", "Our DFT code, DD-RSH-CAM single point (20 atoms, 54 k-points): 42 s on 16 vCPUs (Intel Xeon).", "Our DFT code, DD-RSH-CAM's screened stand-in single point with band energies (20 atoms, 54 k-points, bands at 1 k-point): 42 s on 16 vCPUs (Intel Xeon).", "Our DFT code, r²SCAN single point (20 atoms, 72 k-points): 12 s on 4 vCPUs (Intel Xeon).", "Our DFT code, HSE06 single point with band energies (20 atoms, 54 k-points, bands at 1 k-point): 32 s on 16 vCPUs (AMD EPYC).", "Our DFT code, r²SCAN single point with band energies (20 atoms, 160 k-points, bands at 4 k-points): 13 s on 4 vCPUs (Intel Xeon).", "Our DFT code, r²SCAN DFPT Γ-point phonons, permittivity and Born charges with their ground state (20 atoms, 72 k-points, further k-points of its own for the field's response): 29 s on 16 vCPUs (AMD EPYC).", "pydefect, finite-size charge corrections, 11 runs: 2 to 3 s each on 4 vCPUs (AMD EPYC), summing to 31 s.", "Its runs, timed or not, include those on the perfect crystal, and the semilocal search for the defect's structures."]}}